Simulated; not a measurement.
{"formula": "MgGeN2", "space_group": "I-42d", "property": "point defect", "of": {"defect": "N on Ge's site"}, "method": {"name": "r²SCAN supercell at one k-point, searched from several starting structures in PBEsol, corrected for its size, and set against HSE06's band edges", "program": "VASP 6.6.1, with our DFT code for the band edges and the permittivity, and pydefect 0.10.1 for the correction"}, "notes": ["Charges from +1 to −1 were calculated, in a supercell of 80 atoms whose images lie 9.8 Å apart. There, at one mean-value k-point, away from Γ, VASP relaxed eleven defect structures with PBEsol, and then, with r²SCAN, the best at each charge that the defect held. A relaxation stops, often at its first step in the second functional, once it is predicted to gain under 4 meV more in the first or 8 meV in the second, and that gain is counted. One that runs out of steps may have up to 50 meV left. The size correction (after Kumagai and Oba) uses a static permittivity of 8.3 to 9.7 by axis.", "The remaining notes are on the crystal's structure and ground state.", "The gap in r²SCAN is typically 20 to 30% too narrow, by our tests."], "caution": "Some of these results are doubtful; see the notes after them.", "structure": {"cell": {"a": 4.681, "c": 8.559}, "sites": [["Mg", "4a", 0, 0, 0], ["Ge", "4b", 0, 0, 0.5], ["N", "8d", 0.2889, 0.25, 0.125]], "relaxed_in": "r²SCAN", "starting_structure": "a calculated one from the Alexandria database"}, "values": {"host_band_gap_eV": 3.96, "stable_charges": null, "transition_levels": [{"charges": "+1/0", "above_valence_band_eV": 2.2, "below_conduction_band_eV": 1.76}, {"charges": "0/-1", "above_valence_band_eV": 3.05, "below_conduction_band_eV": 0.91}], "formation_energy_with_fermi_level_at_valence_band_top_eV": {"+1": 6.26, "0": 8.46, "-1": 11.5}, "formation_energy_with_fermi_level_in_mid_gap_eV": 8.24, "growth_for_these_energies": {"chemical_potentials_from_elements_at_0_K_eV": {"N": -0.97, "Ge": 0.0}, "in_equilibrium_with": ["elemental Ge", "solid Mg₃N₂ from the Materials Project"]}, "unpaired_electrons": {"+1": 0, "0": 1, "-1": 0}, "capture_of_a_carrier": {"charge_before": 0, "captures": "hole", "zero_phonon_line_eV": 2.2, "relaxation_energy_eV": 0.7, "mean_phonon_energy_meV": 56, "huang_rhys_factor": 12.5, "classical_barrier_to_nonradiative_capture_eV": 0.81, "emission_peak_if_radiative_eV": 1.5, "emission_width_at_300_K_eV": 0.52}}, "ground_state": {"method": "r²SCAN", "program": "our DFT code", "energy_above_hull_meV_per_atom": 27, "magnetic_order": "none"}, "notes_on_the_results": {"notes": ["Aligned by the mean electrostatic potential, HSE06's valence-band top lies 0.58 eV below r²SCAN's, and its conduction-band bottom 0.17 eV above r²SCAN's, whose gap is 3.21 eV with the supercell's settings. Unless it is said below, a deep level stays put while those edges move, so its depth changes by that edge's shift.", "At a charge of +1, it has 4 N at 1.52 Å, where Ge had 4 N at 1.87 Å. At a charge of 0, with one unpaired electron and 75% of the atoms' spin on two N, it has 3 N at 1.46 Å, where Ge had 4 N at 1.87 Å (of which 1 N is now 2.42 Å away), and lies 0.3 Å off the site. At a charge of −1, it has 3 N at 1.50 to 1.53 Å, where Ge had 4 N at 1.87 Å (of which 1 N is now 3.03 Å away), and lies 1.0 Å off the site.", "By these energies the crystal can't form from N₂ at 1000 K and 1 bar (−1.03 eV for N), so the growth that needs the least of that gas is taken, whether or not it is the best.", "At a charge of 0 the defect can capture a hole from the valence-band top, which frees 2.20 eV. The atoms then move, by 3.9 amu^½ Å in mass-weighted distance, and give 0.70 eV to phonons, so the emission peaks at 1.50 eV. Of that relaxation, 0.16 eV is the correction for the cell's size, mostly for the ions' polarisation beyond it. The motion and its forces are only those within the cell. By the forces that set off that motion, the phonons' mean energy is 56 meV, and so the Huang–Rhys factor is 13. That makes the band 0.46 eV wide at half its height in the cold, and 0.52 eV at 300 K. The two states' parabolas cross 0.81 eV up, which is the classical barrier to capture without light. Any error in HSE06's gap passes into these energies. Stiff modes rule the phonons' mean energy, so the Huang–Rhys factor is a lower bound. In our tests in GaN, this method's emission peaks were 0.15 to 0.9 eV too low.", "A separate search, for the crystal's doping limits, found this defect lower, with a formation energy at the valence-band top of 14.90 eV at a charge of −2. So which charges are stable isn't settled, nor is any level or energy that this undercuts.", "These numbers aren't settled, and are only for information. The charges that came out stable are +1, 0 and −1.", "Only the nearest neighbours are listed, so longer bonds may be left out. HSE06 often makes so wide a gap too narrow, by a few tenths of an eV or, in the widest, by over 2 eV, so levels may lie further from one edge or both than is given, and one just inside the true gap may be missed. The edges' error also passes into the formation energies of charged states, and of those with a shallow or localised carrier.", "The remaining notes are on the crystal's structure and ground state.", "The crystal lies 27 meV per atom above another structure of this formula, one from the Materials Project in space group Pna2_1."], "on_the_method": {"known_error": "This sort of defect wasn't checked systematically, but donors' levels deeper than 0.1 eV were 0.4 eV from measured ones on average, and anion vacancies' 0.6 eV; formation energies were 0.5 eV off for Schottky and Frenkel pairs, nearly all in halides, and a like calculation of neutral oxygen vacancies was 0.8 eV off."}}, "run_times": {"this_property": ["Our DFT code, r²SCAN single point (8 atoms, 5×5×5 k-mesh): 5 s on 4 vCPUs (AMD EPYC).", "Our DFT code, HSE06 single point with band energies (8 atoms, 75 k-points, bands at 2 k-points): 18 s on 16 vCPUs (AMD EPYC).", "Our DFT code, r²SCAN single point with band energies (8 atoms, 6×6×6 k-mesh, bands at 4 k-points): 6 s on 4 vCPUs (AMD EPYC).", "Our DFT code, r²SCAN DFPT Γ-point phonons, permittivity and Born charges with their ground state (8 atoms, 5×5×5 k-mesh, further k-points of its own for the field's response): 35 s on 4 vCPUs (AMD EPYC).", "pydefect, finite-size charge corrections, 12 runs: 2 to 3 s each on 4 vCPUs, summing to 29 s.", "Its runs, timed or not, include those on the perfect crystal, and any on an element, but not those behind its hull of competing phases."]}}